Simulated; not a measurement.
{"formula": "Al2BiSb", "space_group": "I-42d", "property": "point defect", "of": {"defect": "C on Sb's site"}, "method": {"name": "r²SCAN+rVV10 supercell at one k-point, searched from several starting structures in PBEsol, corrected for its size, and set against HSE06's band edges", "program": "VASP 6.6.1, with our DFT code for the band edges and the permittivity, and pydefect 0.10.1 for the correction", "known_error": "Twenty-four acceptors' levels were 0.26 eV from measured ones on average, and mostly too deep; formation energies were 0.5 eV off for Schottky and Frenkel pairs, nearly all in halides, and a like calculation of neutral oxygen vacancies was 0.8 eV off."}, "notes": ["Charges from +1 to −1 were calculated, in a supercell of 48 atoms whose images lie 11.7 Å apart. There, at one mean-value k-point, away from Γ, VASP relaxed seven defect structures with PBEsol, and then, with r²SCAN+rVV10, the best at each charge that the defect held. A relaxation stops, often at its first step in the second functional, once it is predicted to gain under 4 meV more in the first or 8 meV in the second, and that gain is counted. One that runs out of steps may have up to 50 meV left. The size correction (after Kumagai and Oba) uses a static permittivity of 13.4.", "Only the nearest neighbours are listed, so longer bonds may be left out.", "The remaining notes are on the crystal's structure and ground state.", "The ground state's two gaps alone don't show whether spin–orbit coupling has inverted the bands.", "Without spin–orbit coupling, the gap in r²SCAN+rVV10 of a compound of Pb, Bi or Po can be far wider than the real one, as it is in PbTe and Bi₂Te₃.", "With spin–orbit coupling a gap in r²SCAN+rVV10 is usually too narrow, unless the bands are inverted, so it needn't be nearer the real one than the gap without."], "structure": {"cell": {"a": 6.247, "c": 12.489}, "sites": [["Al", "8d", 0.2591, 0.25, 0.125], ["Bi", "4a", 0, 0, 0], ["Sb", "4b", 0, 0, 0.5]], "relaxed_in": "r²SCAN+rVV10", "starting_structure": "a calculated one from the Alexandria database"}, "values": {"host_band_gap_eV": 1.26, "stable_charges": [0, -1], "transition_levels": [{"charges": "0/-1", "above_valence_band_eV": 0.03, "below_conduction_band_eV": 1.24, "kind": "shallow acceptor"}], "formation_energy_with_fermi_level_at_valence_band_top_eV": {"0": 2.16, "-1": 2.19}, "formation_energy_with_fermi_level_in_mid_gap_eV": 1.55, "growth_for_these_energies": {"favours_the_defect": "most", "chemical_potentials_from_elements_at_0_K_eV": {"C": -0.53, "Sb": -0.47}, "in_equilibrium_with": ["the phases into which the crystal would decompose, in its place", "elemental Al", "solid AlSb from the Materials Project", "solid Al₄C₃ from the Materials Project"]}}, "ground_state": {"method": "r²SCAN+rVV10", "program": "our DFT code", "energy_above_hull_meV_per_atom": 14, "magnetic_order": "none"}, "notes_on_the_results": {"notes": ["Aligned by the mean electrostatic potential, HSE06's valence-band top lies 0.19 eV below r²SCAN+rVV10's, and its conduction-band bottom 0.01 eV below r²SCAN+rVV10's, whose gap is 1.08 eV with the supercell's settings. These values leave out spin–orbit coupling, which narrows the ground state's gap by 0.39 eV. Unless it is said below, a deep level stays put while those edges move, so its depth changes by that edge's shift.", "The level (0/−1) is shallow: no deeper state of its hole was found by a search that began in PBEsol, and a hydrogen-like model with a calculated band mass of 0.38 free-electron masses binds it by roughly 0.029 eV.", "At a charge of −1, it has 4 Al at 2.03 Å, where Sb had 4 Al at 2.67 Å.", "These energies put the crystal 14 meV per atom above its competing phases of other formulas, which is within the functional's error, so it is taken as level with them, which narrows the chemical potentials' range or fixes them."]}, "run_times": {"this_property": ["Our DFT code, r²SCAN single point, 2 runs (8 atoms): 5 s (36 k-points) and 8 s (147 k-points) on 4 vCPUs (AMD EPYC).", "Our DFT code, r²SCAN single point with band energies, 2 runs (8 atoms, 36 k-points): 6 s (bands at 14 k-points) and 10 s (bands at 49 k-points) on 4 vCPUs (AMD EPYC).", "Our DFT code, HSE06 single point with band energies (8 atoms, 75 k-points, bands at 3 k-points): 60 s on 16 vCPUs (AMD EPYC).", "Our DFT code, r²SCAN single point with band energies (8 atoms, 75 k-points, bands at 4 k-points): 6 s on 4 vCPUs (AMD EPYC).", "Our DFT code, r²SCAN DFPT Γ-point phonons, permittivity and Born charges with their ground state (8 atoms, 5×5×5 k-mesh, 9×9×9 k-mesh for the density and further k-points of its own for the field's response): 75 s on 16 vCPUs (AMD EPYC).", "pydefect, finite-size charge corrections, 6 runs: 2 to 3 s each on 4 vCPUs (Intel Xeon), summing to 16 s.", "Its runs, timed or not, include those on the perfect crystal, and any on an element, but not those behind its hull of competing phases."]}}